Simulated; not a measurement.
{"formula": "CuAlO(AsO4)", "space_group": "P2_1/c", "property": "magnetic ordering temperature, exchange couplings and magnons", "method": {"name": "r²SCAN fit to collinear orders' energies, with a classical Monte Carlo", "program": "The DFT code and UppASD 6.0.2", "known_error": "Our tests had too few crystals with such spins to give its error."}, "notes": ["The couplings are from the energies of collinear orders, with the relaxed crystal held. 19 runs were made, in cells of up to 64 atoms. The k-meshes have 12 to 24 points.", "This fit gave KCuF₃ five times its measured temperature, so with spins on Cu its temperatures may be far too high.", "The Curie–Weiss temperature is much rougher than an ordering temperature, and can have the wrong sign where couplings compete.", "A coupling's neighbours are the number of such pairs that an atom of its first site has, on average.", "With the same couplings, quantum spins S would have mean-field and Curie–Weiss temperatures (S + 1)/S times as large as these classical ones.", "The remaining notes are on the crystal's structure and ground state.", "r²SCAN can choose the wrong magnetic order, or give one to a crystal that really has none."], "caution": "Some of these results are doubtful; see the notes after them.", "values": {"neel_temperature_K": 4.1, "mean_field_temperature_K": 95, "curie_weiss_temperature_K": -82, "model_keeps_the_order": true, "magnon_bandwidth_meV": 23, "fastest_magnon_speed_km_per_s": 8.0, "mean_spins_with_what_they_induce_μB": {"Cu": 1.0}, "chief_couplings": [{"pair": "Cu–Cu", "distance_Å": 3.06, "neighbours": 1, "spins": "opposed", "J_meV": -23.3}, {"pair": "Cu–Cu", "distance_Å": 3.6, "neighbours": 2, "spins": "parallel", "J_meV": 0.8}, {"pair": "Cu–Cu", "distance_Å": 5.48, "neighbours": 2, "spins": "opposed", "J_meV": 0.22}]}, "structure": {"cell": {"a": 7.331, "b": 10.206, "c": 5.642, "beta": 100.26}, "sites": [["Cu", "4e", 0.0395, 0.1403, 0.0898], ["Al", "4e", 0.3535, 0.178, 0.5632], ["As", "4e", 0.2267, 0.6099, 0.9222], ["O", "4e", 0.0678, 0.6941, 0.0416], ["O", "4e", 0.1279, 0.5406, 0.6533], ["O", "4e", 0.2632, 0.2224, 0.2661], ["O", "4e", 0.3045, 0.0125, 0.6131], ["O", "4e", 0.405, 0.7032, 0.8757]], "relaxed_in": "r²SCAN", "starting_structure": "a measured one from the Crystallography Open Database"}, "ground_state": {"method": "r²SCAN", "program": "dft", "energy_above_hull_meV_per_atom": 0, "magnetic_order": "antiferromagnetic"}, "notes_on_the_results": {"notes": ["They are fitted to E = −Σ J e·e over pairs of unit vectors, so a positive J favours parallel spins. There are 7 couplings, out to 7.3 Å, which take in those of longer bonds. Of the couplings, 4 are too small to tell from none, and taken as none. The fit has no separate term for one bond within that reach, at 7.17 Å, so its coupling is either missing or taken in by others. The fit misses the energies by 0.28 meV per spin, where those energies span 25 meV per spin. So large a misfit could hide weak couplings that matter, so the results are rough.", "All of one atom's couplings add up to: Cu +24.6 meV. In such a sum each counts as positive where it favours this order. In the model, parallel spins lie 23 meV per spin above this order, with the structure held.", "In the model this order is stable against every small turn, so no spiral, canting or other order lies lower.", "In one direction its order has next to no stiffness, since its layers or chains are hardly coupled or since couplings cancel, and a lone layer or chain of such spins never quite orders. So the Monte Carlo's figure is only an estimate: the temperature at which the order spreads across the finite sample that was simulated, or across one of its layers. Whether and where the real crystal orders would depend on its anisotropy and on quantum fluctuations, which are left out.", "The magnons are from linear spin-wave theory without anisotropy. The long waves' speed in the slowest direction couldn't be settled.", "The remaining notes are on the crystal's structure and ground state.", "Without a U, the gap in r²SCAN of a compound with moments on an open d shell can be several times too narrow."]}, "run_times": {"this_property": ["r²SCAN single point, 19 runs (spin-polarised): from 10 s (32 atoms, 24 k-points) to 26 s (64 atoms, 16 k-points) on 16 vCPUs (AMD EPYC), summing to 6.0 min.", "UppASD, classical Heisenberg Monte Carlo temperature scan with the model's ground state and spin waves, 2 runs (4 spins and 10 couplings per cell, supercells of some thousands of spins): 74 s to 4.0 min each on 16 vCPUs.", "Together these used 3.0 vCPU-hours."]}}